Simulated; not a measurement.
{"formula": "Ca2NiRhO6", "space_group": "C2/m", "property": "relaxed structure and formation energy", "method": {"name": "r²SCAN+U (U = 2.4 eV on Ni)", "program": "dft", "known_error": "On oxides and halides with a U in our tests, it missed measured formation enthalpies by 0.03 eV per atom and volumes by 1% on average. Its competing phases and elements may have used any of our builds. Put on one zero, their energies agreed within 0.13 meV per atom in nine of ten, but about one magnetic run in fifty ended in another state."}, "notes": ["A learned potential took the relaxation's first steps, and DFT finished it. No distortion of lower symmetry was looked for, except any that an order of spins or orbitals brings, so the crystal may be unstable against one.", "The hull is built from a list of measured and predicted phases of these elements, in the same method. Most of those were relaxed by a learned potential and then loosely by DFT, which in a few left the potential's cell as it was.", "The energies of the metals with a U, and of O₂, F₂ and Cl₂, each have a shift that is fitted to measured formation enthalpies.", "A label such as O1 counts that element's sites, in the structure's order.", "The formation energy is relative to fcc Ca, Ni's fitted energy, fcc Rh and O₂'s fitted energy.", "Its gap is called direct or indirect in the zone of the magnetic cell, which is twice as large as the crystal's primitive cell and folds its bands.", "The calculation leaves out spin–orbit coupling, which is strong on Rh, and can change or remove the moments, and with them the order and any gap.", "r²SCAN+U can choose the wrong magnetic order, or give one to a crystal that really has none."], "caution": "Some of these results are doubtful; see the notes after them.", "values": {"formation_energy_eV_per_atom": -1.896, "energy_above_hull_meV_per_atom": 47, "band_gap_eV": 0.35, "gap_is_direct": false, "least_direct_gap_eV": 0.37, "density_g_per_cm3": 4.99, "volume_Å3_per_atom": 11.25, "magnetic_order": "antiferromagnetic", "kind_of_order_is_decided_in_this_method": true, "net_moment_μB_per_formula_unit": 0.0, "dimensions_of_bonding": 3, "is_polar": false, "nearest_neighbours_Å": {"Rh–O": 1.92, "Ni–O": 2.0, "Ca–O": 2.29}, "neighbours": {"Ca": "11 O (5 at 2.29 to 2.40 and 6 at 2.76 to 3.07 Å) [1 more O at 3.19 Å]", "Ni": "6 O (4 at 2.00 and 2 at 2.03 Å) [NiO₆ octahedron, angles 86 to 94°]", "Rh": "6 O (4 at 1.92 and 2 at 1.93 Å) [RhO₆ octahedron]", "O1": "1 Rh at 1.93 Å, 1 Ni at 2.03 Å (Rh–O–Ni 149°) and 3 Ca (1 at 2.29 and 2 at 2.76 Å)", "O2": "1 Rh at 1.92 Å, 1 Ni at 2.00 Å (Rh–O–Ni 156°) and 4 Ca (2 at 2.39 to 2.40 and 2 at 3.02 to 3.07 Å)"}, "shortest_distances_of_other_pairs_Å": {"Ca–Rh": 3.25, "Ca–Ni": 3.29, "Ca–Ca": 3.73, "Ni–Rh": 3.81}, "lowest_mixture_of_other_formulas": [{"formula": "Ca5Rh3O12", "space_group": "P-62m", "share_of_atoms": 0.667, "formation_energy_eV_per_atom": -2.201, "structure_is_from": "our own calculations"}, {"formula": "Ni7O8", "space_group": "Fm-3m", "share_of_atoms": 0.214, "formation_energy_eV_per_atom": -1.166, "structure_is_from": "our own calculations"}, {"formula": "CaO2", "space_group": "C2/c", "share_of_atoms": 0.1, "formation_energy_eV_per_atom": -2.259, "structure_is_from": "OQMD"}, {"formula": "O2", "share_of_atoms": 0.019}], "energy_above_that_mixture_meV_per_atom": 47}, "structure": {"cell": {"a": 9.334, "b": 5.391, "c": 5.475, "beta": 125.25}, "sites": [["Ca", "4i", 0.25, 0, 0.7354], ["Ni", "2a", 0, 0, 0], ["Rh", "2d", 0, 0.5, 0.5], ["O", "4i", 0.2575, 0, 0.1607], ["O", "8j", 0.0537, 0.2527, 0.3109]], "relaxed_in": "r²SCAN+U (U = 2.4 eV on Ni)", "before_relaxation": {"source": "a calculated one from the Alexandria database", "space_group": "C2/m", "cell": {"a": 9.47, "b": 5.498, "c": 5.537, "beta": 125.11}, "sites": [["Ca", "4i", 0.2498, 0, 0.7303], ["Ni", "2a", 0, 0, 0], ["Rh", "2d", 0, 0.5, 0.5], ["O", "4i", 0.2586, 0, 0.1568], ["O", "8j", 0.0572, 0.2525, 0.3141]]}}, "notes_on_the_results": {"notes": ["Through its 11 O, Ca shares faces with 4 Ca, 3 Ni and 3 Rh, edges with 2 Ca, 1 Ni and 1 Rh, and corners with 10 Ca. Through its 6 O, Ni shares faces with 6 Ca, edges with 2 Ca, and corners with 6 Rh. Through its 6 O, Rh shares faces with 6 Ca, edges with 2 Ca, and corners with 6 Ni.", "Another structure of this formula, one from Alexandria in space group P2_1/c, lies 24 meV per atom below the crystal. That structure has a formation energy of −1.920 eV per atom and 11.2 Å³ per atom, and is listed with 20 atoms in its primitive cell. On its own mesh of k-points, that structure's gap is 0.1 eV in r²SCAN+U (a full calculation may find another magnetic order, and a gap that differs by about 1 eV).", "In its magnetic order, a distortion shifts atoms by up to 0.03 Å, which is averaged out in the structure that is given. Before that averaging, Ni has 6 O (1 at 2.00, 4 at 2.01 and 1 at 2.06 Å); Rh has 6 O (3 at 1.91, 2 at 1.93 and 1 at 1.95 Å).", "Occupations of the d shells' natural orbitals, out of 1 for each spin, with U = 2.4 eV on Ni: Ni, majority 0.99 × 3, 0.96 × 2 and minority 0.98 × 3, 0.17 × 2.", "The electrons with a U may settle in several states, and this is the lowest that a search found in this cell.", "The crystal has moments on Rh, which has no U, and in our tests on such compounds the gap in r²SCAN+U was typically a third of HSE06's."]}, "run_times": {"relaxation_and_ground_state": ["The learned potential PET-OMat, first guess at the structure, which DFT may not use (10 atoms): 10 s on 4 vCPUs (AMD EPYC).", "r²SCAN+U single point, 13 runs: from 9 s to 17 s (both of those: 10 atoms, 72 k-points, spin-polarised) on 4 vCPUs (AMD EPYC), summing to 3.0 min.", "r²SCAN+U single point, 12 runs (spin-polarised): from 9 s (20 atoms, 96 k-points, light settings) to 36 s (20 atoms, 196 k-points) on 16 vCPUs, summing to 3.1 min.", "r²SCAN+U search for the lowest filling of the orbitals, 3 runs (spin-polarised, light settings): from 13 s (20 atoms, 15 k-points) to 24 s (10 atoms, 3×3×3 k-mesh) on 4 vCPUs (AMD EPYC), summing to 51 s.", "r²SCAN+U relaxation, 7 runs: from 10 s (10 atoms, 7×7×7 k-mesh, 4 steps) to 37 s (20 atoms, 81 k-points, spin-polarised, 7 steps) on 16 vCPUs (AMD EPYC), summing to 2.3 min.", "r²SCAN+U single point with band energies, 2 runs (20 atoms, 196 k-points, spin-polarised): 27 s (bands at 24 k-points) and 60 s (bands at 163 k-points) on 16 vCPUs (AMD EPYC).", "Together these used 2.1 vCPU-hours."]}}